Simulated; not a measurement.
{"formula": "RbTl3Mn2Cl9", "space_group": "P-3m1", "property": "plasma frequency and Fermi velocity", "method": {"name": "r²SCAN+U+rVV10 (U = 1.7 eV on Mn)", "program": "The DFT code and BoltzTraP2 26.3.1", "known_error": "In our tests on 28 metals, its plasma frequencies missed the measured ones by 13% in the median and were mostly too high, most of all in the magnets Fe and FeSn, at 1.7 and 2.6 times the measured."}, "notes": ["BoltzTraP2 interpolated the bands from 161 irreducible k-points. The sums over the Fermi surface are at 300 K, without spin–orbit coupling. The plasma frequency is Drude's, unscreened. All electrons are taken to have one mean free path λ, which isn't calculated. Correlations that make electrons heavier are left out.", "These figures depend on the U, and this method can leave a real Mott insulator metallic.", "These are the figures of the magnetic order that is given, and can change much with that order.", "The remaining notes are on the crystal's structure and ground state.", "r²SCAN+U+rVV10 can choose the wrong magnetic order, or give one to a crystal that really has none."], "caution": "Some of these results are doubtful; see the notes after them.", "structure": {"cell": {"a": 6.968, "c": 10.555}, "sites": [["Rb", "1a", 0, 0, 0], ["Tl", "1b", 0, 0, 0.5], ["Tl", "2d", "1/3", "2/3", 0.2594], ["Mn", "2d", "1/3", "2/3", 0.6494], ["Cl", "3f", 0.5, 0, 0.5], ["Cl", "6i", 0.1661, 0.8339, 0.7653]], "relaxed_in": "r²SCAN+U+rVV10 (U = 1.7 eV on Mn)", "starting_structure": "a calculated one from the Alexandria database"}, "values": {"plasma_frequency_eV": 0.85, "rms_fermi_velocity_1e5_m_per_s": 2.41, "resistivity_times_mean_free_path_1e-16_ohm_m2": 167, "lowest_plasma_frequency_eV": 0.11, "highest_plasma_frequency_eV": 1.04, "resistivity_times_mean_free_path_along_best_axis_1e-16_ohm_m2": 112, "resistivity_times_mean_free_path_along_worst_axis_1e-16_ohm_m2": null, "spin_polarisation_of_current_percent": 100}, "ground_state": {"method": "r²SCAN+U+rVV10", "program": "dft", "energy_above_hull_meV_per_atom": 86, "magnetic_order": "ferromagnetic", "kind_of_order_is_decided_in_this_method": false}, "notes_on_the_results": {"notes": ["The plasma frequency is 1.04 eV in the ab plane and 0.11 along c, with a root mean square of 0.85.", "The resistivity times λ is 112 × 10⁻¹⁶ Ω m² in the ab plane and 7600 along c, with a harmonic mean of 167. A product of over 999 isn't given as a value, since it is only rough, and the k-mesh's noise can make it far too low.", "The mean plasma frequency is 0.85 eV for the majority spin and 0.00 eV for the minority spin, which add in squares. In these sums the two spins have 0.14 and 0.00 states per eV and atom. With one relaxation time, the current's spin polarisation is 100%, in favour of the majority spin.", "A plasma frequency under 0.2 eV may be mostly the k-mesh's noise.", "The remaining notes are on the crystal's structure and ground state.", "The magnetic order is undecided, since the lowest states are too close to rank with confidence.", "The Mn ions lie on a symmetry axis and, by a rough count from the net moment, may have their d level partly filled, and no run started from a Jahn–Teller distortion that alternates from ion to ion. So r²SCAN+U+rVV10 could have missed a gap that needs such a distortion, or an order of the orbitals or charges.", "The ground state's Fermi level lies about 0.2 eV below a gap of about 2.9 eV, with 1 hole between them for every 15 atoms.", "The crystal comes out as a metal with its U, which suits insulators: a U favours moments, and an order of charges or orbitals that would open a gap can be missed."]}, "run_times": {"this_property": ["r²SCAN+U+rVV10 single point with band energies, 5 runs (15 atoms, 288 k-points, spin-polarised): from 15 s (bands at 69 k-points) to 66 s (bands at 161 k-points) on 16 vCPUs, summing to 3.1 min.", "BoltzTraP2, band interpolation and Boltzmann transport, 3 runs (15 atoms, 4 bands): from 2 s (161 irreducible k-points) to 3 s (69 irreducible k-points) on 4 vCPUs, summing to 8 s.", "Together these used 50 vCPU-minutes."]}}